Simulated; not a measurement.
{"formula": "Co6Be5Si", "space_group": "Cmmm", "property": "relaxed structure and formation energy", "method": {"name": "r²SCAN", "program": "dft", "known_error": "On alloys and other crystals with few anions or none in our tests, it missed measured formation enthalpies by 0.05 eV per atom and volumes by 1.5% on average. Its competing phases and elements may have used any of our builds. Put on one zero, their energies agreed within 0.13 meV per atom in nine of ten, but about one magnetic run in fifty ended in another state."}, "notes": ["A learned potential took the relaxation's first steps, and DFT finished it. No distortion of lower symmetry was looked for, except any that an order of spins or orbitals brings, so the crystal may be unstable against one.", "The hull is built from a list of measured and predicted phases of these elements, in the same method. Most of those were relaxed by a learned potential and then loosely by DFT, which in a few left the potential's cell as it was.", "In our tests the cohesive energies of 22 transition metals missed by 0.4 eV per atom on average, and a compound carries its elements' errors in proportion.", "The states at the Fermi level are averaged over about 0.1 eV.", "A label such as Co1 counts that element's sites, in the structure's order.", "The formation energy is relative to ferromagnetic fcc Co (lower in r²SCAN than its usual form), hcp Be and diamond Si.", "Our list of phases has no other structure of this formula, so none was compared.", "r²SCAN puts the magnetic metals Cr, Fe and Co too low in energy beside many of their compounds, so one that has been made can seem unstable, most of all where that element is among its competing phases. In our tests, the formation energies of CoSb, Co₂P, Zr₂Co, HfCo₂, FeGe, FeSi and Cr₃Si lay about 0.1 to 0.2 eV per atom above measured ones, but those of Pt's alloys with Cr or Fe (CrPt₃, FePt, FePt₃ and Fe₃Pt) lay about as far below."], "values": {"formation_energy_eV_per_atom": -0.308, "energy_above_hull_meV_per_atom": 1, "cohesive_energy_eV_per_atom": 4.64, "band_gap_eV": 0.0, "states_at_fermi_level_per_eV_per_atom": 0.49, "unenhanced_sommerfeld_coefficient_mJ_per_K2_per_mol_of_atoms": 1.16, "density_g_per_cm3": 6.73, "volume_Å3_per_atom": 8.78, "magnetic_order": "none", "dimensions_of_bonding": 3, "is_polar": false, "nearest_neighbours_Å": {"Co–Be": 2.22, "Co–Si": 2.27}, "neighbours": {"Co1": "6 Be (2 at 2.22, 2 at 2.24 and 2 at 2.28 Å), 2 Si at 2.27 Å and 6 Co (1 at 2.55, 4 at 2.62 and 1 at 2.65 Å)", "Co2": "7 Be (2 at 2.23, 2 at 2.24 and 3 at 2.26 Å), 1 Si at 2.28 Å and 6 Co at 2.56 to 2.63 Å", "Be1": "8 Co (4 at 2.24 and 4 at 2.26 Å), 4 Be at 2.59 Å and 2 Si at 2.60 Å", "Be2": "8 Co (2 at 2.22, 2 at 2.23 and 4 at 2.24 Å) and 6 Be (2 at 2.59, 2 at 2.60 and 2 at 2.62 Å)", "Be3": "8 Co (2 at 2.23, 4 at 2.26 and 2 at 2.28 Å), 4 Be (2 at 2.57 and 2 at 2.60 Å) and 2 Si at 2.61 Å", "Si": "8 Co (4 at 2.27 and 4 at 2.28 Å) and 6 Be (2 at 2.60 and 4 at 2.61 Å)"}, "shortest_distances_of_other_pairs_Å": {"Si–Si": 3.68}, "lowest_mixture_of_other_formulas": [{"formula": "Co4Be3Si", "space_group": "P4/mmm", "share_of_atoms": 0.667, "formation_energy_eV_per_atom": -0.375, "structure_is_from": "Alexandria"}, {"formula": "Co5Be7", "space_group": "Immm", "share_of_atoms": 0.286, "formation_energy_eV_per_atom": -0.209, "structure_is_by_analogy": true}, {"formula": "Co", "share_of_atoms": 0.048}], "energy_above_that_mixture_meV_per_atom": 1}, "structure": {"cell": {"a": 3.68, "b": 11.024, "c": 5.195}, "sites": [["Co", "4k", 0, 0, 0.2451], ["Co", "8n", 0, 0.3313, 0.2466], ["Be", "2b", 0.5, 0, 0], ["Be", "4i", 0, 0.1652, 0], ["Be", "4j", 0, 0.1684, 0.5], ["Si", "2c", 0.5, 0, 0.5]], "relaxed_in": "r²SCAN", "before_relaxation": {"source": "a calculated one from the Alexandria database", "space_group": "Cmmm", "cell": {"a": 3.711, "b": 11.115, "c": 5.244}, "sites": [["Co", "4k", 0, 0, 0.2445], ["Co", "8n", 0, 0.331, 0.2462], ["Be", "2b", 0.5, 0, 0], ["Be", "4i", 0, 0.1652, 0], ["Be", "4j", 0, 0.1685, 0.5], ["Si", "2c", 0.5, 0, 0.5]]}}, "notes_on_the_results": {"notes": ["The relaxed crystal is itself among the listed phases, one from Alexandria.", "No lower state came from starting with parallel or opposed spins."]}, "run_times": {"relaxation_and_ground_state": ["The learned potential PET-OMat, first guess at the structure, which DFT may not use (12 atoms): 11 s on 4 vCPUs (AMD EPYC).", "r²SCAN single point, 2 runs (12 atoms): 15 s (72 k-points, spin-polarised) and 20 s (432 k-points, light settings) on 4 vCPUs (Intel Xeon).", "r²SCAN single point, 14 runs: from 8 s (12 atoms, 432 k-points, spin-polarised, light settings) to 36 s (24 atoms, 216 k-points, spin-polarised, light settings) on 16 vCPUs (Intel Xeon), summing to 3.9 min.", "r²SCAN relaxation (12 atoms, 360 k-points, 6 steps): 23 s on 16 vCPUs (Intel Xeon).", "r²SCAN single point with band energies (12 atoms, 432 k-points, bands at 346 k-points): 23 s on 16 vCPUs (Intel Xeon).", "Together these used 78 vCPU-minutes."]}}